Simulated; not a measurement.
{"material": "amorphous Al₆₉La₃₁ oxide", "family": "silicate glasses and oxynitrides", "design": {"base": "Al", "second": "La", "second_percent": 31, "third": null, "third_percent": 0, "fourth": null, "fourth_percent": 0, "nitrogen": 0}, "nominal_atomic_percent": {"Al": 27.6, "La": 12.4, "O": 60.0}, "method": "One cell of this glass, which learned potentials quenched from the melt and DFT then relaxed. One cell's values scatter about the glass's. Springs kept the hot anions from pairing. So fast a quench leaves more disorder than a real glass has, and the composition may really crystallise or unmix. VASP then calculated the cells in r²SCAN+rVV10 at one k-point, without spin. A cell counts as relaxed if no force is over 0.15 eV/Å. A learned potential proposes how the ions follow a strain or a field, and directions in which it slides are pinned. That can leave one cell's modulus a fifth too high. The moduli are Voigt's averages, an upper bound. Neighbours are counted within 1.32 times the cation's usual distance to its three nearest anions, and their means are over the cations. The mean bond length averages each kind of bond's median. The formation energy is from the elements' crystals and molecules, whose runs had their own cutoff and k-meshes, with no correction. The electrons' responses are plain r²SCAN's. The spectrum is of independent electrons on a finer mesh, with the empty bands raised by HSE06's shift. Tauc's line is fitted where α is 30,000 to 200,000 per cm, and no gap is given where it ends well below the cells' lowest transitions. The index is at 633 nm, from ε∞ in a finite field, with that spectrum's dispersion.", "check_against_measurements": {"summary": "Against measurements on dense films and bulk glasses of oxides and oxynitrides, this method's mean error, and its root-mean-square error in a change, were: density 1% low and 5% (45 cases); Young's modulus 18% low and 21% (29 cases); index 1% high and 3% (34 cases); dielectric constant κ 3% low and 37% (76 cases); Tauc gap 13% low and 23% (31 cases, and 1 with no value). Over amorphous materials of all sorts, they were 1% high and 2% for 50 bond lengths, and 1% high and 13% for 53 coordination numbers. No formation energy or thermal conductivity was compared.", "properties": {"density": {"bar": "met", "least_change_taken_as_resolved": "12%"}, "Young's modulus": {"bar": "missed, with an error in a change of 21% (23% among films), against a bar of 11% and 64% for predicting no change", "least_change_taken_as_resolved": "26%"}, "refractive index": {"bar": "missed, with an error in a change of 4.1% among films, against a bar of 3.5% and 19% for predicting no change", "least_change_taken_as_resolved": "7%"}, "dielectric constant κ": {"bar": "missed, with an error in a change of 37% (45% among films), against a bar of 15% and 90% for predicting no change", "least_change_taken_as_resolved": "45%"}, "Tauc gap": {"bar": "missed, with an error in a change of 23%, against a bar of 9% and 39% for predicting no change", "least_change_taken_as_resolved": "26%"}, "mean bond length": {"bar": "missed, with an error in a change of 2.7% among films, against a bar of 2% and 22% for predicting no change", "least_change_taken_as_resolved": "4%"}, "mean coordination number": {"bar": "missed, with an error in a change of 13% (15% among films), against a bar of 10% and 69% for predicting no change", "least_change_taken_as_resolved": "17%"}}}, "atoms_in_the_cell": {"Al": 27, "La": 13, "O": 60}, "density_g_per_cm3": 4.377, "youngs_modulus_gpa": 116.551, "mean_coordination": 5.35, "mean_bond_length_angstrom": 2.125, "formation_energy_ev_per_atom": -3.412, "static_dielectric_constant": 12.381, "refractive_index": 1.811, "tauc_gap_ev": 5.893, "bulk_modulus_gpa": 93.403, "shear_modulus_gpa": 45.104, "electronic_dielectric_constant": 3.214, "hse06_gap_between_levels_at_gamma_ev": 5.3, "failures": [], "structure_from_the_learned_potential": {"cubic_cell_side_angstrom": 10.969, "positions_angstrom": {"Al": [[0.524, 0.728, 6.134], [10.138, 0.703, 0.52], [7.711, 7.748, 3.435], [8.625, 5.445, 6.409], [10.561, 1.538, 3.61], [0.984, 3.107, 0.669], [1.84, 5.742, 9.384], [4.92, 0.003, 10.661], [5.244, 8.988, 1.547], [3.692, 0.425, 2.013], [0.852, 6.577, 1.179], [4.917, 3.481, 3.244], [0.494, 8.678, 10.253], [6.154, 5.697, 4.965], [9.58, 9.53, 7.904], [7.812, 0.67, 9.467], [3.796, 5.82, 1.046], [6.968, 6.126, 9.111], [4.455, 3.758, 6.598], [7.681, 2.912, 4.659], [5.026, 0.834, 8.135], [10.481, 7.457, 4.592], [8.997, 2.402, 7.227], [2.042, 2.639, 3.556], [3.522, 6.291, 6.726], [8.94, 10.026, 4.923], [2.072, 6.037, 3.763]], "La": [[6.522, 8.548, 7.02], [4.499, 3.184, 10.232], [6.824, 5.35, 1.257], [1.506, 0.688, 9.136], [2.043, 8.952, 6.731], [5.248, 0.733, 4.924], [8.186, 8.565, 10.721], [3.805, 8.102, 9.673], [9.899, 4.626, 2.827], [0.752, 4.177, 6.553], [0.582, 9.591, 2.669], [7.198, 0.447, 2.103], [9.47, 4.156, 9.913]], "O": [[8.074, 10.102, 8.678], [8.484, 0.329, 0.091], [10.695, 2.196, 10.794], [0.99, 1.951, 4.78], [3.756, 9.874, 0.721], [9.95, 0.498, 2.263], [0.413, 4.846, 0.842], [10.744, 2.057, 7.066], [2.944, 4.496, 7.026], [0.649, 4.578, 8.923], [2.346, 2.53, 10.748], [1.958, 4.331, 4.045], [8.848, 9.075, 6.38], [3.354, 5.447, 10.321], [3.655, 2.122, 3.052], [9.247, 8.572, 3.849], [6.934, 8.593, 2.145], [1.446, 7.084, 10.504], [10.777, 8.041, 0.975], [2.69, 6.736, 5.214], [8.548, 3.898, 1.135], [2.204, 0.341, 6.658], [4.552, 4.25, 1.461], [4.675, 2.486, 7.766], [10.047, 6.084, 5.577], [0.245, 10.422, 10.913], [8.251, 6.269, 10.368], [4.775, 3.062, 5.065], [4.853, 1.288, 0.888], [7.617, 4.649, 5.15], [7.455, 10.705, 4.309], [10.933, 10.495, 7.453], [4.99, 10.396, 2.864], [1.826, 9.301, 9.166], [0.391, 6.616, 3.237], [8.329, 6.27, 2.747], [6.213, 7.713, 9.275], [8.593, 2.074, 8.873], [5.483, 10.709, 6.902], [4.249, 7.96, 7.172], [5.477, 5.169, 3.485], [3.854, 0.101, 9.23], [2.474, 6.38, 2.046], [10.33, 0.143, 4.797], [2.094, 0.137, 2.659], [6.517, 2.479, 3.338], [10.071, 8.427, 9.179], [0.683, 8.683, 4.918], [7.666, 6.349, 7.514], [9.303, 4.149, 7.335], [2.298, 6.733, 8.016], [5.145, 5.44, 6.403], [6.759, 7.348, 4.861], [9.287, 2.696, 3.972], [0.694, 2.61, 2.367], [6.168, 9.84, 0.19], [6.239, 4.706, 9.8], [4.815, 7.278, 0.988], [6.108, 1.01, 9.538], [7.698, 1.994, 6.13]]}}, "structure_relaxed_by_dft": {"cubic_cell_side_angstrom": 10.985, "positions_angstrom": {"Al": [[0.528, 0.728, 6.143], [10.159, 0.703, 0.53], [7.721, 7.756, 3.438], [8.633, 5.447, 6.416], [10.587, 1.54, 3.623], [0.993, 3.108, 0.672], [1.84, 5.751, 9.406], [4.941, 0.01, 10.677], [5.268, 9.002, 1.544], [3.71, 0.431, 2.023], [0.848, 6.589, 1.186], [4.924, 3.485, 3.243], [0.499, 8.693, 10.268], [6.15, 5.711, 4.97], [9.589, 9.548, 7.915], [7.82, 0.662, 9.487], [3.805, 5.824, 1.051], [6.986, 6.146, 9.127], [4.45, 3.761, 6.596], [7.713, 2.93, 4.67], [5.028, 0.84, 8.145], [10.483, 7.46, 4.589], [9.015, 2.395, 7.235], [2.043, 2.66, 3.57], [3.518, 6.3, 6.735], [8.952, 10.045, 4.927], [2.064, 6.052, 3.766]], "La": [[6.527, 8.551, 7.029], [4.52, 3.19, 10.244], [6.833, 5.373, 1.264], [1.511, 0.682, 9.161], [2.025, 8.961, 6.753], [5.298, 0.749, 4.945], [8.222, 8.577, 10.747], [3.824, 8.101, 9.693], [9.927, 4.626, 2.816], [0.738, 4.191, 6.557], [0.574, 9.6, 2.685], [7.204, 0.479, 2.092], [9.475, 4.14, 9.924]], "O": [[8.088, 10.109, 8.7], [8.504, 0.334, 0.094], [10.714, 2.2, 10.821], [1.008, 1.938, 4.786], [3.791, 9.889, 0.708], [9.962, 0.507, 2.274], [0.418, 4.848, 0.844], [10.769, 2.069, 7.071], [2.938, 4.497, 7.038], [0.637, 4.595, 8.941], [2.358, 2.531, 10.762], [1.893, 4.35, 4.056], [8.853, 9.102, 6.391], [3.357, 5.454, 10.341], [3.647, 2.138, 3.03], [9.25, 8.582, 3.861], [6.957, 8.58, 2.124], [1.448, 7.098, 10.526], [10.789, 8.063, 0.969], [2.686, 6.745, 5.219], [8.54, 3.905, 1.134], [2.205, 0.321, 6.674], [4.576, 4.254, 1.453], [4.693, 2.495, 7.768], [10.054, 6.073, 5.562], [0.238, 10.437, 10.918], [8.266, 6.28, 10.388], [4.746, 3.059, 5.058], [4.891, 1.291, 0.902], [7.607, 4.659, 5.168], [7.473, 10.725, 4.296], [10.939, 10.525, 7.473], [5.008, 10.413, 2.873], [1.835, 9.311, 9.193], [0.388, 6.648, 3.218], [8.344, 6.267, 2.775], [6.23, 7.733, 9.285], [8.621, 2.054, 8.884], [5.484, 10.721, 6.913], [4.251, 7.968, 7.183], [5.464, 5.178, 3.493], [3.858, 0.131, 9.258], [2.475, 6.366, 2.047], [10.343, 0.148, 4.813], [2.116, 0.093, 2.658], [6.54, 2.503, 3.354], [10.099, 8.443, 9.182], [0.664, 8.687, 4.936], [7.678, 6.354, 7.525], [9.305, 4.144, 7.335], [2.307, 6.741, 8.039], [5.135, 5.444, 6.403], [6.757, 7.364, 4.864], [9.335, 2.726, 4.011], [0.699, 2.601, 2.37], [6.199, 9.868, 0.193], [6.243, 4.729, 9.817], [4.819, 7.288, 0.992], [6.118, 1.014, 9.549], [7.716, 1.992, 6.131]]}}, "run_times": ["melt and quench on the learned potential PET-MAD-S 1.6 (with VASP's single points, to correct its pressure), 6 runs (100 atoms): 3,634 to 6,560 s each on 4 vCPUs (AMD EPYC, Intel Xeon).", "r²SCAN+rVV10 relaxation in VASP, 6 runs (100 atoms): 495 to 1,492 s each on 16 vCPUs (AMD EPYC).", "r²SCAN response to a field in VASP, 4 runs (100 atoms): 1,449 to 2,441 s each on 16 vCPUs (AMD EPYC).", "r²SCAN+rVV10 force constants in VASP, 4 runs (100 atoms): 906 to 1,030 s each on 16 vCPUs (AMD EPYC).", "r²SCAN+rVV10 elastic constants in VASP, 6 runs (100 atoms): 1,264 to 2,963 s each on 16 vCPUs (AMD EPYC, Intel Xeon).", "HSE06 levels in VASP, 4 runs (100 atoms): 144 to 316 s each on 16 vCPUs (AMD EPYC, Intel Xeon).", "r²SCAN optical spectrum in VASP, 4 runs (100 atoms): 714 to 884 s each on 16 vCPUs (AMD EPYC, Intel Xeon)."]}